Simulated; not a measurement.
{"formula": "KLi2ScCl6", "space_group": "R3", "property": "relaxed structure and formation energy", "method": {"name": "r²SCAN", "program": "dft", "known_error": "On oxides and halides in our tests, it missed measured formation enthalpies by 0.07 eV per atom and volumes by 1% on average. Its competing phases and elements may have used any of our builds. Put on one zero, their energies agreed within 0.13 meV per atom in nine of ten, but about one magnetic run in fifty ended in another state."}, "notes": ["The hull is built from a list of measured and predicted phases of these elements, in the same method. Most of those were relaxed by a learned potential and then loosely by DFT, which in a few left the potential's cell as it was.", "In our tests the cohesive energies of 22 transition metals missed by 0.4 eV per atom on average, and a compound carries its elements' errors in proportion.", "A label such as Li1 counts that element's sites, in the structure's order.", "The formation energy is relative to bcc K, bcc Li, hcp Sc (ferromagnetic in r²SCAN, unlike the real metal; the moments lower that metal by about 40 meV per Sc atom) and Cl₂ molecules.", "Our list of phases has no other structure of this formula, so none was compared.", "The gap of a halide in r²SCAN is typically 25 to 35% too narrow, by our tests."], "structure": {"cell": {"a": 6.68, "c": 18.398}, "sites": [["K", "3a", 0, 0, 0], ["Li", "3a", 0, 0, 0.2056], ["Li", "3a", 0, 0, 0.717], ["Sc", "3a", 0, 0, 0.5209], ["Cl", "9b", 0.0063, 0.3486, 0.1179], ["Cl", "9b", 0.0888, 0.7406, 0.2742]], "relaxed_in": "r²SCAN", "before_relaxation": {"source": "a calculated one from the Alexandria database", "space_group": "R3", "cell": {"a": 6.761, "c": 18.685}, "sites": [["K", "3a", 0, 0, 0], ["Li", "3a", 0, 0, 0.2068], ["Li", "3a", 0, 0, 0.7214], ["Sc", "3a", 0, 0, 0.5191], ["Cl", "9b", 0.0083, 0.3531, 0.1162], ["Cl", "9b", 0.087, 0.7365, 0.2709]]}}, "values": {"formation_energy_eV_per_atom": -2.241, "energy_above_hull_meV_per_atom": 36, "cohesive_energy_eV_per_atom": 3.82, "band_gap_eV": 4.49, "gap_is_direct": false, "least_direct_gap_eV": 4.51, "density_g_per_cm3": 2.18, "volume_Å3_per_atom": 23.7, "magnetic_order": "none", "dimensions_of_bonding": 3, "is_polar": true, "nearest_neighbours_Å": {"Li–Cl": 2.44, "Sc–Cl": 2.5, "K–Cl": 2.98}, "neighbours": {"K": "6 Cl (3 at 2.98 and 3 at 3.17 Å) [KCl₆ octahedron, angles 78 to 107°]", "Li1": "6 Cl (3 at 2.44 and 3 at 2.82 Å) [LiCl₆ octahedron, uneven bonds, angles 78 to 97°]", "Li2": "6 Cl (3 at 2.54 and 3 at 2.79 Å) [LiCl₆ octahedron, angles 74 to 101°]", "Sc": "6 Cl (3 at 2.50 and 3 at 2.51 Å) [ScCl₆ octahedron, angles 84 to 97°]", "Cl1": "1 Sc at 2.51 Å, 2 Li at 2.54 and 2.82 Å and 1 K at 3.17 Å", "Cl2": "2 Li at 2.44 and 2.79 Å, 1 Sc at 2.50 Å and 1 K at 2.98 Å"}, "shortest_distances_of_other_pairs_Å": {"Li–Sc": 3.61, "K–Li": 3.78}, "lowest_mixture_of_other_formulas": [{"formula": "K2LiScCl6", "space_group": "P2_1/c", "share_of_atoms": 0.5, "formation_energy_eV_per_atom": -2.334, "structure_is_from": "Alexandria"}, {"formula": "LiCl", "space_group": "Fm-3m", "share_of_atoms": 0.3, "formation_energy_eV_per_atom": -2.071, "structure_is_from": "the Materials Project"}, {"formula": "ScCl3", "space_group": "R-3", "share_of_atoms": 0.2, "formation_energy_eV_per_atom": -2.446, "structure_is_from": "the Materials Project"}], "energy_above_that_mixture_meV_per_atom": 36}, "notes_on_the_results": {"notes": ["DFT reaches this structure both by itself and after a learned potential has taken the relaxation's first steps. No distortion of lower symmetry was looked for, except any that an order of spins or orbitals brings, so the crystal may be unstable against one.", "Through its 6 Cl, Li1 shares edges with 3 Sc, and corners with 6 Li (Li–Cl–Li 127 to 150°). Through its 6 Cl, Li2 shares a face with 1 Sc, and corners with 6 Li (Li–Cl–Li 127 to 150°) and 3 Sc. Through its 6 Cl, Sc shares a face with 1 Li, edges with 3 Li, and corners with 3 Li. That count leaves out K.", "No moments survive from a start with parallel spins.", "The band gap is indirect, from a point near k = (0.4, −0.34, 0.19) to the zone-boundary point k = (0.5, 0, 0.5). At their nearest, the two edges' k-points lie 0.28 Å⁻¹ apart. The least direct gap lies at a point near k = (0.31, −0.2, 0.05). Here k is in the reciprocal axes of the conventional cell."]}, "run_times": {"relaxation_and_ground_state": ["The learned potential PET-MAD, first guess at the structure, which DFT may not use (10 atoms): 6 s on 4 vCPUs (AMD EPYC).", "r²SCAN single point, 3 runs (10 atoms): from 18 s to 20 s (both of those: 50 k-points, spin-polarised) on 4 vCPUs (Intel Xeon), summing to 56 s.", "r²SCAN relaxation, 2 runs (10 atoms): 11 s (3×3×3 k-mesh, 4 steps) and 15 s (50 k-points, 6 steps) on 4 vCPUs (Intel Xeon).", "r²SCAN single point with band energies, 3 runs (10 atoms, 50 k-points): from 12 s (bands at 15 k-points) to 21 s (bands at 40 k-points) on 4 vCPUs (Intel Xeon), summing to 54 s.", "Together these used 9.5 vCPU-minutes."]}}